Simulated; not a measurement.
{"material": "amorphous Si₆₂Al₂₀B₁₂P₆ oxide", "nominal_atomic_percent": {"Al": 6.97, "B": 4.18, "O": 65.16, "P": 2.09, "Si": 21.6}, "how_its_cells_were_made": "The learned potential PET-MAD-S 1.6 cooled 6 melts of about 101 atoms (starting temperature 4300 to 4500 K) at 120 K/ps, with its pressure corrected to DFT's, to 45% of their starting temperature, and then to 300 K in a few ps. VASP, in r²SCAN+rVV10 without spin, then relaxed each glass's atoms and volume at 0 K. Springs kept the hot anions from pairing. So fast a quench leaves more disorder than a real glass has, and the composition may really crystallise or unmix.", "cell": "Number 5 of 6. One cell's values scatter about the glass's.", "atoms_in_the_cell": {"Al": 8, "B": 4, "O": 67, "P": 2, "Si": 22}, "structure": {"method": "A learned potential's quench, last relaxed in r²SCAN+rVV10 by our DFT code.", "cubic_cell_side_angstrom": 11.356, "positions_angstrom": {"Al": [[7.86, 6.99, 2.84], [1.61, 4.05, 2.56], [5.75, 7.56, 7.21], [2.13, 1.92, 0.09], [0.47, 5.71, 7.99], [8.22, 8.29, 6.43], [2.28, 6.67, 2.0], [11.06, 8.83, 0.97]], "B": [[1.34, 10.7, 7.83], [1.41, 6.97, 5.89], [3.68, 8.46, 9.13], [9.3, 10.88, 5.95]], "O": [[2.01, 10.21, 4.3], [5.64, 6.07, 6.36], [2.17, 7.16, 0.38], [1.06, 7.89, 4.95], [0.57, 6.25, 9.75], [7.22, 6.66, 1.27], [3.37, 9.51, 9.96], [0.84, 5.77, 2.69], [2.88, 5.04, 10.42], [9.09, 9.75, 6.61], [9.44, 7.08, 9.57], [9.37, 6.09, 2.93], [6.66, 6.47, 3.96], [2.29, 10.22, 7.02], [2.86, 7.33, 9.14], [6.52, 11.33, 6.06], [0.35, 8.9, 2.6], [7.69, 8.95, 10.15], [1.32, 10.84, 9.14], [9.43, 0.79, 6.64], [8.6, 2.54, 9.87], [10.7, 7.11, 0.58], [8.16, 8.68, 3.23], [0.16, 11.15, 7.19], [1.06, 2.63, 1.52], [7.46, 7.61, 7.93], [10.01, 4.78, 10.64], [7.16, 0.74, 8.53], [3.13, 0.92, 5.56], [8.97, 6.85, 5.8], [5.19, 5.1, 0.35], [2.92, 4.97, 1.7], [6.1, 10.18, 3.72], [0.9, 9.42, 11.21], [1.15, 2.49, 10.13], [10.19, 5.32, 7.41], [8.06, 0.07, 2.6], [4.75, 8.42, 8.3], [6.43, 3.99, 4.71], [6.91, 6.32, 10.09], [8.39, 2.16, 4.21], [3.57, 2.86, 0.34], [6.53, 8.7, 5.95], [11.1, 2.17, 7.91], [4.91, 1.58, 7.4], [7.62, 4.24, 0.25], [4.3, 9.89, 5.56], [2.23, 5.88, 5.66], [8.01, 0.1, 10.91], [6.9, 9.72, 1.15], [9.44, 11.01, 4.63], [2.78, 7.94, 3.02], [2.41, 0.23, 0.04], [1.3, 4.24, 8.06], [2.11, 3.7, 4.13], [7.27, 2.43, 6.6], [8.8, 4.32, 5.67], [9.74, 2.7, 0.81], [3.58, 3.54, 6.22], [4.27, 5.23, 4.28], [9.53, 9.61, 0.65], [10.84, 3.83, 2.96], [9.79, 0.36, 9.05], [2.36, 1.86, 7.86], [10.45, 1.24, 2.83], [0.86, 7.11, 7.11], [10.86, 5.45, 4.98]], "P": [[10.49, 0.79, 7.76], [9.68, 5.52, 6.0]], "Si": [[5.86, 10.06, 5.29], [7.87, 7.49, 9.52], [3.02, 4.59, 5.1], [2.03, 10.29, 10.53], [2.88, 10.67, 5.56], [5.77, 5.5, 4.84], [1.54, 8.77, 3.66], [7.69, 3.18, 5.25], [10.45, 6.34, 10.6], [9.06, 0.82, 3.57], [8.98, 3.6, 11.05], [10.72, 5.44, 3.33], [3.5, 2.01, 6.72], [2.17, 6.49, 10.31], [1.22, 2.75, 8.58], [3.73, 4.44, 0.33], [6.44, 1.17, 7.16], [8.32, 0.97, 9.63], [8.09, 9.9, 0.06], [6.72, 5.61, 0.2], [7.34, 9.95, 2.69], [10.81, 2.53, 1.97]]}}, "density": {"method": "The volume that VASP's r²SCAN+rVV10 gave after the learned potential's quench.", "known_error": "It was 4% from the measured density (root mean square) in 45 oxide glasses and dense films.", "g_per_cm3": 2.28}, "thermal_conductivity": {"method": "Calculated by the harmonic theory of Allen and Feldman, in r²SCAN+rVV10 without spin, by our plane-wave PAW DFT code. That relaxed the cell's atoms again at its volume, to 0.003 eV/Å, and found its force constants by perturbation theory, at 500 eV and Γ. They were interpolated to 4×4×4 wavevectors, with the long-ranged forces of the Born charges. A mode's diffusivity sums its couplings to the others by the heat flux, and we gave that sum's delta function a Gaussian's standard deviation of 1.5 meV, which is four spacings of the lower half of the modes. The modes have Bose–Einstein statistics, and the structure is frozen at every temperature. Anharmonicity, the long free paths of sound waves, any electrons' heat and a film's interfaces are left out.", "known_error": "It usually reads low, and it failed its check on films. For about 55 bulk oxide glasses at room temperature, it gave a median 0.8 of the measured value, and 0.65 to 1.1 for eight in ten. About a quarter of those were measured as diffusivities, which we multiplied by our own heat capacities. For 19 oxide and nitride films the median was 0.8 too, but that range was 0.5 to 1.6, and it predicted the changes between one laboratory's films no better than assuming none. In–Zn and In–Ga–Zn oxides read 0.45 to 0.75, and no oxide of Hf or Zr could be checked. Other temperatures are nearly unchecked, and the cold values can be much lower still, as Si₃N₄'s was at 100 K.", "at_300_k_w_per_m_k": 0.904, "along_x_y_and_z_at_300_k_w_per_m_k": [0.883, 0.954, 0.875], "by_temperature_w_per_m_k": {"100 K": 0.448, "150 K": 0.626, "200 K": 0.749, "250 K": 0.838, "300 K": 0.904, "400 K": 0.993, "500 K": 1.05, "600 K": 1.08}}, "dielectric_response": {"method": "Perturbation theory in r²SCAN+rVV10 by our DFT code, on a shifted 2×2×2 mesh, with the ions' part from the harmonic modes at Γ. One soft mode can dominate that part in a cell.", "known_error": "These weren't themselves checked against measurements. In 356 oxide cells both constants were a median 2% above those of a method in VASP, whose static constant erred by about 25% against measured oxides. That one was 1.6 to 1.8 times too high for five of nine films with much La or Zr, and only 0.4 to 0.6 of the four highest measured constants, those of Nb₂O₅, SrTa₂O₆, LaLuO₃ and a bismuth borate.", "electronic_dielectric_constant": 2.22, "static_dielectric_constant": 4.28, "mean_born_charges_e": {"Al": 2.71, "B": 2.24, "O": -1.62, "P": 3.55, "Si": 3.23}}, "run_times": ["r²SCAN+rVV10 relaxation, perturbation theory with a field and Allen–Feldman sums in our DFT code (103 atoms): 423 s on 16 vCPUs (AMD EPYC)."]}